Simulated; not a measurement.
{"formula": "Ti8VGe2", "space_group": "C2/m", "property": "magnetic moments under pressure", "method": {"name": "r²SCAN, from cells of slightly less and more volume with the shape and atoms relaxed, at 0 K", "program": "dft", "known_error": "In our tests of r²SCAN on three strongly magnetic metals, the net moment's fall with pressure was within 12% of the measured one in two of them, but three times too small in YFe₂, and in 29 crystals whose d ln m/d ln V was 1 or more, another meta-GGA found no magnetic order in half, and typically differed by a factor of two in the rest."}, "notes": ["The remaining notes are on the crystal's structure and ground state.", "A non-collinear magnetic order, of which none was calculated, may be lower.", "r²SCAN can give a metal moments that are too large, or that the real one lacks, and can choose the wrong order."], "caution": "The crystal's structure or ground state is in some doubt; see the notes after the results.", "structure": {"cell": {"a": 15.315, "b": 3.781, "c": 6.948, "beta": 114.18}, "sites": [["Ti", "4i", 0.0825, 0, 0.4596], ["Ti", "4i", 0.1759, 0, 0.9268], ["Ti", "4i", 0.3333, 0, 0.7421], ["Ti", "4i", 0.4602, 0, 0.2163], ["V", "2a", 0, 0, 0], ["Ge", "4i", 0.3013, 0, 0.3272]], "relaxed_in": "r²SCAN", "starting_structure": "a calculated one from the Alexandria database"}, "values": {"log_moment_slope_with_log_volume": 3.5, "hydrostatic_bulk_modulus_GPa": 113}, "ground_state": {"method": "r²SCAN", "program": "dft", "energy_above_hull_meV_per_atom": 97, "magnetic_order": "antiferromagnetic"}, "notes_on_the_results": {"notes": ["With 2% less and more volume (steps of 0.02 in ln V), and the shape and atoms relaxed, in the same magnetic order, the pressure changes by +2.34 and −2.17 GPa, which is a bulk modulus of 113 GPa. Each 1% of volume changes a by 0.41%, b by 0.25% and c by 0.32%, and the angles too.", "The integral of the spin density's size, which is 0.59 μB per atom, changes by −7.25% when squeezed and by +6.73% when stretched, so d ln m/d ln V is 3.50.", "The remaining notes are on the crystal's structure and ground state.", "In its magnetic order, a distortion strains the crystal by up to 0.5% and shifts atoms by up to 0.05 Å, which is averaged out in the structure that is given."]}, "run_times": {"this_property": ["r²SCAN relaxation in a fixed cell, 9 runs (22 atoms, 294 k-points, spin-polarised): from 89 s to 9.6 min (both of those: 3 steps) on 16 vCPUs, summing to 36 min."]}}